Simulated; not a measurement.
{"formula": "Pb2MgIrO6", "space_group": "P2_1/c", "property": "relaxed structure and formation energy", "method": {"name": "r²SCAN", "program": "dft", "known_error": "On oxides and halides in our tests, it missed measured formation enthalpies by 0.07 eV per atom and volumes by 1% on average. Its competing phases and elements may have used any of our builds. Put on one zero, their energies agreed within 0.13 meV per atom in nine of ten, but about one magnetic run in fifty ended in another state."}, "notes": ["A learned potential took the relaxation's first steps, and DFT finished it. No distortion of lower symmetry was looked for, except any that an order of spins or orbitals brings, so the crystal may be unstable against one.", "The values with spin–orbit coupling rest on a further run, with no atom moved and the spins started along c. All the others leave it out. In our tests on four compounds of Pb, formation energies lay 0.12 eV per atom below measured enthalpies on average without the coupling, and 0.03 below with it.", "The hull is built from a list of measured and predicted phases of these elements, in the same method. Most of those were relaxed by a learned potential and then loosely by DFT, which in a few left the potential's cell as it was.", "In our tests the cohesive energies of 22 transition metals missed by 0.4 eV per atom on average, and a compound carries its elements' errors in proportion.", "Without spin–orbit coupling, which lowers free atoms of Tl, Pb, Bi and Po, the cohesive energy is too high.", "The states at the Fermi level are averaged over about 0.1 eV.", "A label such as O1 counts that element's sites, in the structure's order.", "The formation energy is relative to fcc Pb, hcp Mg, fcc Ir and O₂ molecules.", "Our list of phases has no other structure of this formula, so none was compared.", "Without a U, r²SCAN can turn an insulating oxide or halide with moments into a metal.", "The magnetic orders were compared without spin–orbit coupling, which is strong on Ir, and can change which is lowest.", "r²SCAN can give a metal moments that are too large, or that the real one lacks, and can choose the wrong order."], "values": {"formation_energy_eV_per_atom": -1.435, "energy_above_hull_meV_per_atom": 45, "cohesive_energy_eV_per_atom": 4.59, "band_gap_eV": 0.0, "states_at_fermi_level_per_eV_per_atom": 0.06, "unenhanced_sommerfeld_coefficient_mJ_per_K2_per_mol_of_atoms": 0.14, "density_g_per_cm3": 9.68, "volume_Å3_per_atom": 12.48, "magnetic_order": "antiferromagnetic", "kind_of_order_is_decided_in_this_method": true, "net_moment_μB_per_formula_unit": 0.0, "formation_energy_with_spin_orbit_eV_per_atom": -1.377, "band_gap_with_spin_orbit_eV": 0.0, "states_at_fermi_level_with_spin_orbit_per_eV_per_atom": 0.11, "dimensions_of_bonding": 3, "is_polar": false, "nearest_neighbours_Å": {"Ir–O": 1.92, "Mg–O": 2.08, "Pb–O": 2.52}, "neighbours": {"Pb": "12 O at 2.52 to 3.15 Å [distorted PbO₁₂ cuboctahedron]", "Mg": "6 O (2 at 2.08 and 4 at 2.10 Å) [MgO₆ octahedron]", "Ir": "6 O (2 at 1.92 and 4 at 1.94 Å) [IrO₆ octahedron]", "O1": "1 Ir at 1.94 Å, 1 Mg at 2.10 Å and 2 Pb at 2.54 and 2.56 Å", "O2": "1 Ir at 1.94 Å, 1 Mg at 2.10 Å and 3 Pb (1 at 2.52, 1 at 2.57 and 1 at 2.98 Å)", "O3": "1 Ir at 1.92 Å, 1 Mg at 2.08 Å and 3 Pb (1 at 2.52, 1 at 2.77 and 1 at 2.92 Å)"}, "shortest_distances_of_other_pairs_Å": {"Pb–Ir": 3.38, "Pb–Mg": 3.39, "Pb–Pb": 3.89, "Mg–Ir": 3.92}, "lowest_mixture_of_other_formulas": [{"formula": "Pb2Ir2O7", "space_group": "Fd-3m", "share_of_atoms": 0.55, "formation_energy_eV_per_atom": -1.102, "structure_is_from": "the Materials Project"}, {"formula": "Pb3O4", "space_group": "P4_2/mbc", "share_of_atoms": 0.175, "formation_energy_eV_per_atom": -1.166, "structure_is_from": "the Materials Project"}, {"formula": "PbMg2O4", "space_group": "Fd-3m", "share_of_atoms": 0.175, "formation_energy_eV_per_atom": -2.13, "structure_is_by_analogy": true}, {"formula": "MgO", "space_group": "Fm-3m", "share_of_atoms": 0.1, "formation_energy_eV_per_atom": -2.973, "structure_is_from": "the Materials Project"}], "energy_above_that_mixture_meV_per_atom": 45}, "structure": {"cell": {"a": 5.665, "b": 5.614, "c": 9.72, "beta": 126.19}, "sites": [["Pb", "4e", 0.2386, 0.0084, 0.7507], ["Mg", "2a", 0, 0, 0], ["Ir", "2d", 0.5, 0, 0.5], ["O", "4e", 0.2144, 0.2352, 0.4601], ["O", "4e", 0.2284, 0.7505, 0.4596], ["O", "4e", 0.3284, 0.0049, 0.2604]], "relaxed_in": "r²SCAN", "before_relaxation": {"source": "a calculated one from the Alexandria database", "space_group": "P2_1/c", "cell": {"a": 5.636, "b": 5.694, "c": 9.769, "beta": 125.17}, "sites": [["Pb", "4e", 0.2407, 0.0361, 0.7484], ["Mg", "2a", 0, 0, 0], ["Ir", "2d", 0.5, 0, 0.5], ["O", "4e", 0.1799, 0.2025, 0.4588], ["O", "4e", 0.2566, 0.7214, 0.456], ["O", "4e", 0.341, 0.0262, 0.2601]]}}, "notes_on_the_results": {"notes": ["Through its 12 O, Pb shares faces with 6 Pb, 4 Mg and 4 Ir, and corners with 12 Pb. Through its 6 O, Mg shares faces with 8 Pb, and corners with 6 Ir. Through its 6 O, Ir shares faces with 8 Pb, and corners with 6 Mg.", "It has no gap, as the valence and conduction bands overlap, by at least 0.23 eV.", "With spin–orbit coupling it has no gap, as the valence and conduction bands overlap by at least 0.25 eV. Without it there is none, as they overlap by at least 0.23 eV. The two overlaps come from different k-points, so a change in them needn't all be the coupling's."]}, "run_times": {"relaxation_and_ground_state": ["The learned potential PET-MAD, first guess at the structure, which DFT may not use (20 atoms): 19 s on 4 vCPUs (AMD EPYC).", "r²SCAN single point, 2 runs (20 atoms): 12 s (72 k-points, light settings) and 19 s (36 k-points, spin-polarised) on 4 vCPUs (Intel Xeon).", "r²SCAN single point, 11 runs (spin-polarised, light settings): from 10 s (20 atoms, 72 k-points) to 29 s (40 atoms, 36 k-points) on 16 vCPUs (Intel Xeon), summing to 3.5 min.", "r²SCAN relaxation, 5 runs (20 atoms, spin-polarised): from 64 s (150 k-points, 6 steps) to 1.8 min (150 k-points, 11 steps) on 16 vCPUs (Intel Xeon), summing to 6.9 min.", "r²SCAN single point with band energies, 3 runs (20 atoms, 350 k-points, spin-polarised): from 59 s (bands at 34 k-points) to 1.8 min (bands at 458 k-points) on 16 vCPUs (Intel Xeon), summing to 4.0 min.", "r²SCAN single point with density of states (20 atoms, 80 k-points, 640-point k-mesh for the density of states, spin-polarised): 37 s on 16 vCPUs (Intel Xeon).", "r²SCAN+SOC single point with density of states (20 atoms, 80 k-points, 640-point k-mesh for the density of states): 4.3 min on 16 vCPUs (Intel Xeon).", "r²SCAN+SOC single point with band energies (20 atoms, 80 k-points, bands at 15 k-points): 61 s on 16 vCPUs (Intel Xeon).", "Together these used 5.5 vCPU-hours."]}}